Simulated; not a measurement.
{"formula": "Pd(SO4)2·2H2O", "space_group": "P2_1/c", "property": "one free layer's structure and bands, and the energy to peel it off the crystal", "method": {"name": "r²SCAN+rVV10, with HSE06 for the gap that is marked so", "program": "dft", "known_error": "In our tests its exfoliation energies lay within the wide scatter of measurements for three crystals and 35% under the one measurement for a fourth, the gaps of 11 monolayers were on average a fifth narrower than tunnelling spectra give on a substrate (which itself narrows them), and the ionisation energies of three dichalcogenides were within 0.15 eV of the usual values on a substrate, so that with the narrow gaps their affinities came out 0.4 to 0.6 eV too large, while wide-gap BN's ionisation energy was 1.5 eV too small. Those tests were all without HSE06."}, "notes": ["The layers touch through hydrogen atoms and may be held by hydrogen bonds, which hold none of the crystals in our tests.", "The layer's values leave out spin–orbit coupling.", "The shortest contact between the crystal's layers is H–O.", "The layer was relaxed with about 14 Å of vacuum between its images, keeping its symmetry, and wasn't tested for distortions or unstable vibrations. Its cell is converged to about 0.3% by its stress, with any steps made between relaxations in fixed cells.", "The space group and the ground state are the bulk crystal's, as are the sizes of the errors in the later notes, though their warnings about the method hold for the layer too.", "The remaining notes are on the crystal's structure and ground state.", "In our tests on compounds of Rh, Ir, Pd, Pt or Au with oxygen or a halogen, the gap in r²SCAN+rVV10 was typically 30 to 50% narrower than HSE06's, which may itself be too wide."], "caution": "Some of these results are doubtful; see the notes after them.", "values": {"exfoliation_energy_meV_per_Å2": 29.3, "exfoliation_energy_meV_per_atom": 44, "exfoliation_energy_without_relaxing_the_layer_meV_per_Å2": 44.1, "layer_band_gap_eV": 1.7, "layer_gap_is_direct": null, "layer_least_direct_gap_eV": 1.75, "layer_least_direct_gap_at": "Γ", "layer_band_gap_hse06_eV": 2.87, "layer_ionisation_energy_eV": 8.55, "layer_electron_affinity_eV": 6.85, "layer_magnetic_order": "none", "layer_thickness_between_outermost_nuclei_Å": 4.74, "layer_strain_when_freed_percent": {"least": -1.3, "greatest": 1.4}, "layer_spacing_in_the_crystal_Å": 6.59, "shortest_contact_between_layers_Å": 1.64}, "structure": {"free_layer": {"layer_group_in_its_standard_setting": "p2_1/b11", "cell": {"a": 5.416, "b": 9.37, "gamma": 90.0}, "columns": ["element", "x", "y", "height_Å"], "atoms": [["Pd", 0.0, 0.0, 0.0], ["Pd", 0.5, 0.5, 0.0], ["H", 0.1793, 0.881, -2.008], ["H", 0.3207, 0.381, -2.008], ["H", 0.1176, 0.49, -1.445], ["H", 0.3824, 0.99, -1.445], ["H", 0.6176, 0.01, 1.445], ["H", 0.8824, 0.51, 1.445], ["H", 0.6793, 0.619, 2.008], ["H", 0.8207, 0.119, 2.008], ["S", 0.7113, 0.2367, -1.571], ["S", 0.7887, 0.7367, -1.571], ["S", 0.2113, 0.2633, 1.571], ["S", 0.2887, 0.7633, 1.571], ["O", 0.0107, 0.7437, -2.372], ["O", 0.4893, 0.2437, -2.372], ["O", 0.5636, 0.7802, -2.188], ["O", 0.9364, 0.2802, -2.188], ["O", 0.2063, 0.9798, -1.646], ["O", 0.2937, 0.4798, -1.646], ["O", 0.721, 0.0796, -1.094], ["O", 0.779, 0.5796, -1.094], ["O", 0.6723, 0.3132, -0.219], ["O", 0.8277, 0.8132, -0.219], ["O", 0.1723, 0.1868, 0.219], ["O", 0.3277, 0.6868, 0.219], ["O", 0.221, 0.4204, 1.094], ["O", 0.279, 0.9204, 1.094], ["O", 0.7063, 0.5202, 1.646], ["O", 0.7937, 0.0202, 1.646], ["O", 0.0636, 0.7198, 2.188], ["O", 0.4364, 0.2198, 2.188], ["O", 0.5107, 0.7563, 2.372], ["O", 0.9893, 0.2563, 2.372]], "relaxed_in": "r²SCAN+rVV10"}, "bulk_crystal": {"cell": {"a": 6.898, "b": 5.488, "c": 9.236, "beta": 107.32}, "sites": [["Pd", "2a", 0, 0, 0], ["H", "4e", 0.2413, 0.1597, 0.463], ["H", "4e", 0.3647, 0.1484, 0.0896], ["S", "4e", 0.2515, 0.726, 0.2932], ["O", "4e", 0.0524, 0.6368, 0.3145], ["O", "4e", 0.1895, 0.7539, 0.62], ["O", "4e", 0.2308, 0.2327, 0.0477], ["O", "4e", 0.315, 0.541, 0.8632], ["O", "4e", 0.4061, 0.5386, 0.3346]], "relaxed_in": "r²SCAN+rVV10", "starting_structure": "a guess, made by putting other elements into another crystal's structure, and relaxing or resizing it with learned potentials"}}, "ground_state": {"method": "r²SCAN+rVV10", "program": "dft", "energy_above_hull_meV_per_atom": 0, "magnetic_order": "none"}, "notes_on_the_results": {"notes": ["The layer changes its shape when it's freed, with atoms moving by up to 1.3 Å.", "The layer's gap comes out indirect, with its valence top at Γ and its conduction bottom at S, but by under 0.1 eV, too little for the method to settle.", "In HSE06, by the DFT code, at the same positions and without spin–orbit coupling, the layer's gap is 2.87 eV, direct or nearly so. The crystal's gap in HSE06 is 3.01 eV."]}, "run_times": {"this_property": ["r²SCAN+rVV10 single point, 21 runs (34 atoms): from 4 s to 18 s (both of those: 75 k-points) on 16 vCPUs, summing to 3.8 min.", "r²SCAN+rVV10 relaxation in a fixed cell, 12 runs (34 atoms): from 18 s (75 k-points, 18 steps) to 61 s (75 k-points, 15 steps) on 16 vCPUs, summing to 6.6 min.", "r²SCAN+rVV10 single point with band energies, 2 runs (34 atoms, 15 k-points, cell with vacuum): 16 s (bands at 49 k-points) and 18 s (bands at 61 k-points) on 16 vCPUs (AMD EPYC).", "HSE06 single point with band energies (34 atoms, 8 k-points, bands at 2 k-points, cell with vacuum): 59 s on 32 vCPUs (Intel Xeon).", "HSE06 single point with band energies (34 atoms, 36 k-points, bands at 5 k-points): 51 s on 16 vCPUs (Intel Xeon).", "Together these used 3.7 vCPU-hours."]}}